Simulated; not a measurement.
{"formula": "WMnIr2", "space_group": "P4/mmm", "property": "plasma frequency and Fermi velocity", "method": {"name": "r²SCAN", "program": "The DFT code and BoltzTraP2 26.3.1", "known_error": "In our tests on 28 metals, its plasma frequencies missed the measured ones by 13% in the median and were mostly too high, most of all in the magnets Fe and FeSn, at 1.7 and 2.6 times the measured."}, "notes": ["BoltzTraP2 interpolated the bands from 322 irreducible k-points. The sums over the Fermi surface are at 300 K, without spin–orbit coupling. The plasma frequency is Drude's, unscreened. All electrons are taken to have one mean free path λ, which isn't calculated. Correlations that make electrons heavier are left out.", "These are the figures of the magnetic order that is given, and can change much with that order.", "The remaining notes are on the crystal's structure and ground state.", "r²SCAN can give a metal moments that are too large, or that the real one lacks, and can choose the wrong order."], "values": {"plasma_frequency_eV": 5.72, "rms_fermi_velocity_1e5_m_per_s": 5.6, "resistivity_times_mean_free_path_1e-16_ohm_m2": 9.28, "lowest_plasma_frequency_eV": 5.7, "highest_plasma_frequency_eV": 5.77, "resistivity_times_mean_free_path_along_best_axis_1e-16_ohm_m2": 8.97, "resistivity_times_mean_free_path_along_worst_axis_1e-16_ohm_m2": 9.97, "spin_polarisation_of_current_percent": -23}, "structure": {"cell": {"a": 3.857, "c": 3.782}, "sites": [["W", "1a", 0, 0, 0], ["Mn", "1c", 0.5, 0.5, 0], ["Ir", "2e", 0, 0.5, 0.5]], "relaxed_in": "r²SCAN", "starting_structure": "a calculated one from the Alexandria database"}, "ground_state": {"method": "r²SCAN", "program": "dft", "energy_above_hull_meV_per_atom": 122, "magnetic_order": "ferrimagnetic"}, "notes_on_the_results": {"notes": ["The plasma frequency is 5.70 eV in the ab plane and 5.77 along c, with a root mean square of 5.72.", "The resistivity times λ is 8.97 × 10⁻¹⁶ Ω m² in the ab plane and 9.97 along c, with a harmonic mean of 9.28.", "The mean plasma frequency is 3.54 eV for the majority spin and 4.49 eV for the minority spin, which add in squares. In these sums the two spins have 0.26 and 0.30 states per eV and atom, with root-mean-square velocities of 5.11 and 5.99 × 10⁵ m/s. With one relaxation time, the current's spin polarisation is 23%, in favour of the minority spin."]}, "run_times": {"this_property": ["r²SCAN single point with band energies (4 atoms, 3,456 k-points, bands at 135 k-points, spin-polarised): 28 s on 4 vCPUs (AMD EPYC).", "r²SCAN single point with band energies, 2 runs (4 atoms, 3,456 k-points, spin-polarised): 11 s (bands at 322 k-points) and 13 s (bands at 320 k-points) on 16 vCPUs (AMD EPYC).", "BoltzTraP2, band interpolation and Boltzmann transport, 2 runs (4 atoms, 14 bands): 17 s (322 irreducible k-points) and 20 s (135 irreducible k-points) on 4 vCPUs (AMD EPYC).", "Together these used 11 vCPU-minutes."]}}